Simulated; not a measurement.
{"formula": "Mg2Cd3TeS4", "space_group": "I-4m2", "property": "surface energy and band edges", "of": {"face": "(0 0 1)", "terminations": ["half a plane of Cd, with S at 1.44 Å, Mg at 2.72 Å, S at 3.99 Å, Cd at 5.42 Å and S at 6.85 Å beneath it as cut", "half a plane of Cd, with Te at 1.81 Å beneath it as cut"]}, "method": {"name": "r²SCAN+rVV10 on a slab", "program": "dft"}, "notes": ["The cut leaves half of one plane on each side, and a face that ends in a whole plane can have very different values.", "The cut breaks 5.6 Cd–S (2.55 Å) and 5.6 Cd–Te (2.77 Å) bonds per nm², for the two new faces together.", "The slab's two sides differ, so its energy and stress are their means, and any pair of numbers is in the order of the terminations.", "The slab is bare and stoichiometric. A learned potential (PET-OMat) chose its cut.", "The values leave out spin–orbit coupling.", "The remaining notes are on the crystal's structure and ground state.", "The gap in r²SCAN+rVV10 is typically 20 to 30% too narrow, by our tests."], "caution": "Some of these results are doubtful; see the notes after them.", "values": {"mean_surface_energy_J_per_m2": null, "ionisation_energy_eV": null, "electron_affinity_eV": null}, "structure": {"cell": {"a": 4.211, "c": 28.906}, "sites": [["Mg", "4e", 0, 0, 0.4066], ["Cd", "2a", 0, 0, 0], ["Cd", "4e", 0, 0, 0.1875], ["Te", "2c", 0, 0.5, 0.25], ["S", "4f", 0, 0.5, 0.0495], ["S", "4f", 0, 0.5, 0.6375]], "relaxed_in": "r²SCAN+rVV10", "starting_structure": "a calculated one, made by putting other elements into a structure from the Materials Project or the Crystallography Open Database and relaxing it with the learned potential PET-OMat", "slab": {"atoms": 40, "thickness_A": 28.9, "surface_cell": {"a": 5.96, "b": 5.96, "gamma": 90.0}}}, "ground_state": {"method": "r²SCAN+rVV10", "program": "dft", "energy_above_hull_meV_per_atom": 51, "magnetic_order": "none"}, "notes_on_the_results": {"notes": ["As cut, the slab has an electric field inside, from a polar cut or from charge that passes between its sides, and it wasn't relaxed. Another termination of this face needn't have one. Such a field tilts a slab's levels, and makes its energy depend on its thickness. So its figures are unreliable, and none is given as a value."], "on_the_method": {"known_error": "None applies, since it gives no value."}}, "run_times": {"this_property": ["The learned potential PET-OMat, first guess at the structure, which DFT may not use (10 atoms): 9 s on 4 vCPUs (AMD EPYC).", "The learned potential PET-OMat, screening and relaxations of candidate slabs, 4 runs (at most 128 atoms): from 29 s (1 face) to 7.7 min (14 faces) on 16 vCPUs, summing to 10 min.", "r²SCAN+rVV10 relaxation in a fixed cell (50 atoms, 3 k-points, cell with vacuum, 5 steps): 5 s on one H100 GPU.", "r²SCAN+rVV10 relaxation in a fixed cell, 5 runs (cell with vacuum): from 17 s (40 atoms, 9 k-points, 4 steps) to 83 s (80 atoms, 4 k-points, 5 steps) on 16 vCPUs (AMD EPYC), summing to 3.5 min.", "r²SCAN+rVV10 single point, 9 runs: from 7 s (10 atoms, 48 k-points) to 3.4 min (80 atoms, 4 k-points, cell with vacuum) on 4 vCPUs, summing to 10 min.", "r²SCAN+rVV10 single point, 9 runs: from 17 s (20 atoms, 75 k-points) to 57 s (80 atoms, 5 k-points, cell with vacuum) on 16 vCPUs, summing to 5.0 min.", "r²SCAN+rVV10 single point, 4 runs: from 6 s (20 atoms, 500 k-points) to 8 s (50 atoms, 52 k-points, cell with vacuum) on one H100 GPU, summing to 27 s.", "r²SCAN+rVV10 single point with band energies, 3 runs (cell with vacuum): from 79 s (40 atoms, 25 k-points, bands at 28 k-points) to 4.7 min (80 atoms, 5 k-points, bands at 15 k-points) on 16 vCPUs (AMD EPYC), summing to 9.1 min.", "r²SCAN+rVV10 single point with band energies, 2 runs (10 atoms, bands at 1 k-point): 7 s (25 k-points) and 16 s (81 k-points) on 4 vCPUs.", "HSE06 single point with band energies (10 atoms, 81 k-points, bands at 1 k-point): 59 s on 16 vCPUs (AMD EPYC).", "HSE06 single point (50 atoms, 3 k-points, cell with vacuum): 16 min on 32 vCPUs (AMD EPYC).", "HSE06 single point, 2 runs (cell with vacuum): 3.6 min (20 atoms, 9 k-points) and 25 min (50 atoms, 3 k-points) on 16 vCPUs (AMD EPYC).", "Together these used 25 vCPU-hours and 33 s of an H100.", "These runs were for 6 cuts of its faces together."]}}